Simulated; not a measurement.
{"formula": "ScAmSe3", "space_group": "Cmcm", "property": "relaxed structure and formation energy", "method": {"name": "r²SCAN", "program": "dft", "known_error": "On compounds of Pa to Cm in our tests, with or without rVV10, it missed over 50 measured formation enthalpies by 0.07 to 0.08 eV per atom and 147 volumes by 2.2% on average."}, "notes": ["DFT took every step of the relaxation. No distortion of lower symmetry was looked for, except any that an order of spins or orbitals brings, so the crystal may be unstable against one.", "The values with spin–orbit coupling rest on a further run, with no atom moved and the spins started along c. All the others leave it out. With Pa to Cm we haven't tested the coupling's effect on the formation energy against measurement, and it can differ much between functionals and between programs.", "The hull is built from a list of measured and predicted phases of these elements, in the same method. Most of those were relaxed by a learned potential and then loosely by DFT, which in a few left the potential's cell as it was.", "In our tests the cohesive energies of 22 transition metals missed by 0.4 eV per atom on average, and a compound carries its elements' errors in proportion.", "In our tests the cohesive energies of Th to Cm missed by up to 1 eV per atom.", "The density takes Am's mass number as 243.", "The states at the Fermi level are averaged over about 0.1 eV.", "A label such as Se1 counts that element's sites, in the structure's order.", "Our list of phases has no other structure of this formula, so none was compared.", "Nearly all the compounds of Am from which the hull is built are copies of like elements' compounds, so a missing competing phase is likelier than usual.", "A partly filled 5f shell has several states in r²SCAN, and a calculation can end in one that is up to 0.1 eV per atom above the lowest, with another gap and another ranking of the magnetic orders. In our tests against measurement, r²SCAN bound trivalent americium too weakly, by about 0.8 eV for each Am atom, and tetravalent by 0.4. So it can make americium divalent where it really isn't.", "The moments on americium are the spins alone, without the orbital moment. In trivalent americium, the usual kind, the orbital moment cancels the spin, so americium may really have no moment.", "Americium has no stable isotope, so this crystal is radioactive.", "r²SCAN puts the filled 5f levels of americium too high and the empty ones too low, which can close a gap, and then makes its magnetic order unreliable.", "r²SCAN can give a metal moments that are too large, or that the real one lacks, and can choose the wrong order."], "caution": "Some of these results are doubtful; see the notes after them.", "structure": {"cell": {"a": 3.952, "b": 12.778, "c": 9.688}, "sites": [["Sc", "4a", 0, 0, 0], ["Am", "4c", 0, 0.2526, 0.25], ["Se", "4c", 0, 0.9196, 0.25], ["Se", "8f", 0, 0.3602, 0.5594]], "relaxed_in": "r²SCAN", "before_relaxation": {"source": "a guess, made by putting other elements into another crystal's structure, with its cell estimated from like compounds, by learned potentials and a fit to DFT's volumes", "space_group": "Cmcm", "cell": {"a": 3.925, "b": 12.773, "c": 9.711}, "sites": [["Sc", "4a", 0, 0, 0], ["Am", "4c", 0, 0.2534, 0.25], ["Se", "4c", 0, 0.9219, 0.25], ["Se", "8f", 0, 0.3584, 0.5577]]}}, "values": {"formation_energy_eV_per_atom": -1.87, "energy_above_hull_meV_per_atom": 38, "cohesive_energy_eV_per_atom": 4.65, "band_gap_eV": 0.0, "states_at_fermi_level_per_eV_per_atom": 0.56, "unenhanced_sommerfeld_coefficient_mJ_per_K2_per_mol_of_atoms": 1.32, "density_g_per_cm3": 7.13, "volume_Å3_per_atom": 24.46, "magnetic_order": "ferromagnetic", "kind_of_order_is_decided_in_this_method": true, "net_moment_μB_per_formula_unit": 6.01, "formation_energy_with_spin_orbit_eV_per_atom": -1.89, "band_gap_with_spin_orbit_eV": 0.0, "states_at_fermi_level_with_spin_orbit_per_eV_per_atom": 1.03, "dimensions_of_bonding": 3, "is_polar": false, "nearest_neighbours_Å": {"Sc–Se": 2.63, "Am–Se": 2.91}, "neighbours": {"Sc": "6 Se (2 at 2.63 and 4 at 2.72 Å) [ScSe₆ octahedron, angles 86 to 94°]", "Am": "8 Se (2 at 2.91, 4 at 3.06 and 2 at 3.30 Å)", "Se1": "2 Sc at 2.63 Å (134° apart) and 2 Am at 2.91 Å", "Se2": "2 Sc at 2.72 Å (93° apart) and 3 Am (2 at 3.06 and 1 at 3.30 Å)"}, "shortest_distances_of_other_pairs_Å": {"Sc–Sc": 3.95, "Am–Am": 3.95}, "lowest_mixture_of_other_formulas": [{"formula": "Sc2Se3", "space_group": "Fddd", "share_of_atoms": 0.5, "formation_energy_eV_per_atom": -1.97, "structure_is_from": "the Materials Project"}, {"formula": "Am3Se4", "space_group": "I-43d", "share_of_atoms": 0.35, "formation_energy_eV_per_atom": -1.972, "structure_is_by_analogy": true}, {"formula": "AmSe2", "space_group": "P2_1/c", "share_of_atoms": 0.15, "formation_energy_eV_per_atom": -1.554, "structure_is_by_analogy": true}], "energy_above_that_mixture_meV_per_atom": 38}, "notes_on_the_results": {"notes": ["Through its 6 Se, Sc shares edges with 2 Sc and 6 Am, and corners with 2 Sc (Sc–Se–Sc 134°) and 4 Am. Through its 8 Se, Am shares faces with 2 Am, edges with 6 Sc and 4 Am, and corners with 4 Sc.", "The formation energy is relative to hcp Sc (ferromagnetic in r²SCAN, unlike the real metal; the moments lower that metal by about 40 meV per Sc atom), distorted double hcp Am (antiferromagnetic in r²SCAN, unlike the real metal) and trigonal Se.", "The relaxed crystal is itself among the listed phases, one built by analogy with a form of NdLuSe₃.", "Spin–orbit coupling's change in the states at the Fermi level is so large that it may come from a sharp peak in the density of states, and is then unreliable."]}, "run_times": {"relaxation_and_ground_state": ["r²SCAN single point, 5 runs (10 atoms, spin-polarised): from 75 s (48 k-points) to 3.9 min (144 k-points, light settings) on 4 vCPUs (Intel Xeon), summing to 13 min.", "r²SCAN single point, 10 runs (spin-polarised): from 32 s (10 atoms, 432 k-points) to 8.8 min (40 atoms, 120 k-points) on 16 vCPUs, summing to 21 min.", "r²SCAN relaxation, 2 runs (spin-polarised): 3.8 min (10 atoms, 160 k-points, 6 steps) and 6.8 min (20 atoms, 240 k-points, 4 steps) on 16 vCPUs (Intel Xeon).", "r²SCAN single point with band energies, 3 runs (10 atoms, 480 k-points, spin-polarised): from 51 s (bands at 168 k-points) to 2.4 min (bands at 24 k-points) on 16 vCPUs, summing to 4.9 min.", "r²SCAN single point with density of states (10 atoms, 96 k-points, 768-point k-mesh for the density of states, spin-polarised): 47 s on 16 vCPUs (Intel Xeon).", "r²SCAN+SOC single point with density of states (10 atoms, 96 k-points, 768-point k-mesh for the density of states): 4.9 min on 16 vCPUs (Intel Xeon).", "Together these used 12 vCPU-hours."]}}